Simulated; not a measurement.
{"formula": "V4Cr3Fe", "space_group": "P4/mmm", "property": "magnetic moments under pressure", "method": {"name": "r²SCAN, from cells of slightly less and more volume with the shape and atoms relaxed, at 0 K", "program": "dft", "known_error": "In our tests of r²SCAN on three strongly magnetic metals, the net moment's fall with pressure was within 12% of the measured one in two of them, but three times too small in YFe₂, and in 29 crystals whose d ln m/d ln V was 1 or more, another meta-GGA found no magnetic order in half, and typically differed by a factor of two in the rest."}, "notes": ["r²SCAN can give V, Cr or Mn moments that are too large, or that the real metal lacks, and may then make it far too soft. In one test, on ten metals in which a third or more of the atoms were of those elements and had at least 1 μB, three bulk moduli were 24 to 43% below the measured ones, and the rest within 18%.", "The remaining notes are on the crystal's structure and ground state.", "r²SCAN puts the magnetic metals Cr, Fe and Co too low in energy beside many of their compounds, so one that has been made can seem unstable, most of all where that element is among its competing phases.", "r²SCAN can give a metal moments that are too large, or that the real one lacks, and can choose the wrong order."], "caution": "Some of these results are doubtful; see the notes after them.", "structure": {"cell": {"a": 4.147, "c": 5.864}, "sites": [["V", "4i", 0, 0.5, 0.2496], ["Cr", "1a", 0, 0, 0], ["Cr", "1b", 0, 0, 0.5], ["Cr", "1c", 0.5, 0.5, 0], ["Fe", "1d", 0.5, 0.5, 0.5]], "relaxed_in": "r²SCAN", "starting_structure": "a calculated one from the Alexandria database"}, "values": {"log_moment_slope_with_log_volume": 4.13, "hydrostatic_bulk_modulus_GPa": 117}, "ground_state": {"method": "r²SCAN", "program": "dft", "energy_above_hull_meV_per_atom": 4, "magnetic_order": "ferrimagnetic"}, "notes_on_the_results": {"notes": ["With 2% less and more volume (steps of 0.02 in ln V), and the shape and atoms relaxed, in the same magnetic order, the pressure changes by +2.41 and −2.26 GPa, which is a bulk modulus of 117 GPa. Each 1% of volume changes a by 0.34% and c by 0.32%.", "The integral of the spin density's size, which is 1.62 μB per atom, changes by −8.69% when squeezed and by +7.84% when stretched, so d ln m/d ln V is 4.13. The net moment changes by −0.072 and +0.066 μB per formula unit.", "Its elastic constants didn't settle whether the structure is mechanically stable, and these results are for it with its symmetry kept."]}, "run_times": {"this_property": ["r²SCAN relaxation in a fixed cell, 5 runs (8 atoms, 864 k-points, spin-polarised): from 12 s (1 step) to 23 s (3 steps) on 16 vCPUs (AMD EPYC), summing to 85 s."]}}